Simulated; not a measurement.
{"formula": "Au8Ga2Sn", "space_group": "C2/m", "property": "Bader charges", "method": {"name": "r²SCAN, with Bader's analysis of the density", "program": "our DFT code", "known_error": "In our tests on over 100 crystals, our DFT code's and VASP's mean charges of an element differed by 0.01 e in the median, and by about 0.3 e at most, in perchlorates, where our DFT code's match a calculation with all the electrons."}, "notes": ["Sites are numbered by element in the order of the structure's list, and are given only where an element's atoms differ by 0.05 e or more.", "A Bader charge is not an oxidation state: in a salt it's usually smaller, and in an alloy it also counts how the atoms share the space.", "Our own script averages the atoms' charges, and gives any maximum of the density on a bond between two like atoms of a non-metal or metalloid to those atoms.", "Electrons between the atoms, as in an electride, count as an atom's unless the density has a maximum there.", "The values leave out spin–orbit coupling."], "structure": {"cell": {"a": 8.47, "b": 10.819, "c": 4.828, "beta": 110.51}, "sites": [["Au", "4g", 0, 0.2608, 0], ["Au", "4i", 0.3407, 0, 0.0586], ["Au", "8j", 0.1805, 0.1356, 0.5444], ["Ga", "4h", 0, 0.3584, 0.5], ["Sn", "2a", 0, 0, 0]], "relaxed_in": "r²SCAN", "starting_structure": "a calculated one from the Alexandria database"}, "values": {"mean_charges_e": {"Au": -0.3, "Ga": 0.75, "Sn": 0.91}, "charges_of_unlike_sites_e": {"Au1": -0.27, "Au2": -0.4, "Au3": -0.27}, "mean_basin_volumes_Å3": {"Au": 20.6, "Ga": 12.6, "Sn": 17.3}}, "ground_state": {"method": "r²SCAN", "program": "our DFT code", "energy_above_hull_meV_per_atom": 56, "magnetic_order": "none"}, "run_times": {"this_property": ["Our DFT code, r²SCAN single point with Bader charges (11 atoms, 480 k-points): 23 s on 16 vCPUs (Intel Xeon)."]}}